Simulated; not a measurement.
{"formula": "C9H21Cl2N3OPt", "space_group": "P-1", "property": "relaxed structure and formation energy", "method": {"name": "r²SCAN+rVV10", "program": "dft", "known_error": "On molecular and organic crystals with hydrogen in our tests, none with a Hubbard U, it put 14 formation energies 0.1 eV per atom below their measured enthalpies, and made volumes 5% too small, on average. Its competing phases and elements may have used any of our builds. Put on one zero, their energies agreed within 0.13 meV per atom in nine of ten, but about one magnetic run in fifty ended in another state."}, "notes": ["DFT took every step of the relaxation. No distortion of lower symmetry was looked for, except any that an order of spins or orbitals brings, so the crystal may be unstable against one.", "The values with spin–orbit coupling rest on a further run, with no atom moved. All the others leave it out.", "The hull is built from a list of measured and predicted phases of these elements, in the same method. Most of those were relaxed by a learned potential and then loosely by DFT, which in a few left the potential's cell as it was.", "In our tests the cohesive energies of 22 transition metals missed by 0.4 eV per atom on average, and a compound carries its elements' errors in proportion.", "The formation energy leaves out zero-point energy, which matters with so much hydrogen, and in our tests those of compounds rich in N–H bonds lay 0.06 to 0.19 eV per atom below their measured enthalpies.", "The cohesive energy is relative to free atoms, and not to free molecules.", "An organic compound can lie far above the hull and still keep, since its bonds change only over high barriers.", "The groups are judged by their atoms' distances, and leave out bonds to metals.", "A label such as N1 counts that element's sites, in the structure's order.", "The formation energy is relative to N₂ molecules, H₂ molecules, fcc Pt, graphite, O₂ molecules and Cl₂ molecules.", "Our list of phases has no other structure of this formula, so none was compared.", "In a crystal of molecules, the gap in r²SCAN+rVV10 was typically 35 to 45% narrower than by G₀W₀ in our tests.", "With spin–orbit coupling a gap in r²SCAN+rVV10 is usually too narrow, so it needn't be nearer the real one than the gap without."], "structure": {"cell": {"a": 7.468, "b": 8.198, "c": 11.813, "alpha": 69.81, "beta": 83.62, "gamma": 85.17}, "sites": [["N", "2i", 0.0938, 0.2313, 0.3164], ["N", "2i", 0.2706, 0.8103, 0.5528], ["N", "2i", 0.3892, 0.8821, 0.9403], ["H", "2i", 0.034, 0.6118, 0.5279], ["H", "2i", 0.0443, 0.455, 0.0946], ["H", "2i", 0.0601, 0.3714, 0.8627], ["H", "2i", 0.1058, 0.4113, 0.6315], ["H", "2i", 0.1578, 0.4882, 0.2758], ["H", "2i", 0.1813, 0.2174, 0.2457], ["H", "2i", 0.1685, 0.2018, 0.3893], ["H", "2i", 0.2597, 1.0972, 0.9782], ["H", "2i", 0.1246, -0.0136, 0.9156], ["H", "2i", 0.221, 0.7209, 0.8177], ["H", "2i", 0.2346, 0.8421, 0.4661], ["H", "2i", 0.2189, 0.7131, 0.0717], ["H", "2i", 0.2928, 0.5167, 0.9167], ["H", "2i", 0.2944, 0.1187, 0.8214], ["H", "2i", 0.4464, 0.6327, 0.0581], ["H", "2i", 0.3974, 0.854, 0.5441], ["H", "2i", 0.3672, 0.571, 0.5412], ["H", "2i", 0.3907, 0.4124, 0.7478], ["H", "2i", 0.3875, 0.7923, 0.1297], ["H", "2i", 0.4894, 0.6114, 0.7192], ["H", "2i", 0.475, 0.0244, 0.2268], ["Pt", "2i", 0.0953, 0.9529, 0.6319], ["C", "2i", 0.035, 0.4187, 0.2842], ["C", "2i", 0.0484, 0.5137, 0.8365], ["C", "2i", 0.0922, 0.5511, 0.6146], ["C", "2i", 0.2345, 0.5816, 0.8305], ["C", "2i", 0.2601, 0.0298, 0.9127], ["C", "2i", 0.2791, 0.6171, 0.6058], ["C", "2i", 0.3599, 0.7467, 0.0569], ["C", "2i", 0.3603, 0.5522, 0.7273], ["C", "2i", 0.4775, 0.1346, 0.1409], ["O", "2i", 0.3659, 0.2593, 0.1236], ["Cl", "2i", 0.109, 0.8789, 0.2855], ["Cl", "2i", 0.3108, 0.1653, 0.5671]], "relaxed_in": "r²SCAN+rVV10", "before_relaxation": {"source": "a measured one from the Crystallography Open Database", "space_group": "P-1", "cell": {"a": 7.69, "b": 8.358, "c": 12.149, "alpha": 70, "beta": 80.87, "gamma": 83.58}, "sites": [["N", "2i", 0.0846, 0.2315, 0.3175], ["N", "2i", 0.2686, 0.8058, 0.5457], ["N", "2i", 0.3865, 0.8728, 0.9393], ["H", "2i", 0.032, 0.613, 0.521], ["H", "2i", 0.046, 0.456, 0.104], ["H", "2i", 0.076, 0.401, 0.839], ["H", "2i", 0.113, 0.447, 0.619], ["H", "2i", 0.128, 0.478, 0.275], ["H", "2i", 0.14, 0.224, 0.258], ["H", "2i", 0.165, 0.197, 0.393], ["H", "2i", 0.1693, 0.9981, 0.9849], ["H", "2i", 0.1965, 0.0138, 0.8523], ["H", "2i", 0.232, 0.702, 0.809], ["H", "2i", 0.246, 0.841, 0.458], ["H", "2i", 0.2539, 0.7719, 0.0978], ["H", "2i", 0.303, 0.515, 0.888], ["H", "2i", 0.3079, 0.1168, 0.8972], ["H", "2i", 0.3382, 0.6364, 0.0411], ["H", "2i", 0.35, 0.838, 0.55], ["H", "2i", 0.352, 0.578, 0.549], ["H", "2i", 0.392, 0.432, 0.715], ["H", "2i", 0.455, 0.724, 0.0939], ["H", "2i", 0.464, 0.611, 0.705], ["H", "2i", 0.4656, 0.052, 0.2104], ["Pt", "2i", 0.0972, 0.9484, 0.6267], ["C", "2i", 0.0244, 0.4173, 0.287], ["C", "2i", 0.0575, 0.5199, 0.8281], ["C", "2i", 0.097, 0.5529, 0.6104], ["C", "2i", 0.2395, 0.5812, 0.8149], ["C", "2i", 0.254, 0.014, 0.9163], ["C", "2i", 0.2802, 0.6159, 0.5968], ["C", "2i", 0.356, 0.74, 0.0533], ["C", "2i", 0.3602, 0.5524, 0.7128], ["C", "2i", 0.4772, 0.1418, 0.1368], ["O", "2i", 0.3635, 0.2581, 0.123], ["Cl", "2i", 0.1031, 0.8847, 0.2891], ["Cl", "2i", 0.3027, 0.1557, 0.5585]]}}, "values": {"formation_energy_eV_per_atom": -0.305, "energy_above_hull_meV_per_atom": 121, "cohesive_energy_eV_per_atom": 4.21, "band_gap_eV": 3.08, "gap_is_direct": false, "least_direct_gap_eV": 3.1, "density_g_per_cm3": 2.23, "volume_Å3_per_atom": 9.11, "magnetic_order": "none", "formation_energy_with_spin_orbit_eV_per_atom": -0.304, "band_gap_with_spin_orbit_eV": 2.92, "least_direct_gap_with_spin_orbit_eV": 2.93, "covalent_groups_of_non_metals_per_formula_unit": {"C6H14N2": 1, "C3H7NO": 1}, "dimensions_of_bonding": 0, "is_polar": false, "nearest_neighbours_Å": {"N–H": 1.02, "H–C": 1.09, "C–O": 1.24, "N–C": 1.34, "N–Pt": 2.04, "Pt–Cl": 2.33}, "neighbours": {"N1 and N2": "2 H at 1.02 to 1.03 Å (106° apart), 1 C at 1.49 Å and 1 Pt at 2.04 Å (C–N–Pt 120°)", "N3": "3 C (1 at 1.34 and 2 at 1.45 Å)", "H1, H2, H3, H4, H5, H8, H9, H10, H12, H13, H14, H15, H17, H18, H19, H20 and H21": "1 C at 1.09 to 1.10 Å", "H6": "1 N at 1.03 Å, facing 1 O at 1.84 Å (N–H···O 161°)", "H7, H11 and H16": "1 N at 1.02 to 1.03 Å, facing 1 Cl at 2.34 to 2.44 Å (N–H···Cl 139 to 171°)", "Pt": "2 N at 2.04 Å (93° apart) and 2 Cl at 2.33 and 2.34 Å [PtN₂Cl₂ square, angles 87 to 93°]", "C1 and C6": "1 H at 1.10 Å, 1 N at 1.49 Å and 2 C at 1.52 Å", "C2, C3, C4 and C8": "2 H at 1.09 to 1.10 Å (107° apart) and 2 C at 1.52 to 1.53 Å (C–C–C 111 to 114°)", "C5 and C7": "3 H at 1.09 Å and 1 N at 1.45 Å", "C9": "1 H at 1.10 Å, 1 O at 1.24 Å and 1 N at 1.34 Å (O–C–N 125°)", "O": "1 C at 1.24 Å", "Cl1 and Cl2": "1 Pt at 2.33 to 2.34 Å"}, "shortest_distances_of_other_pairs_Å": {"Pt–Pt": 3.39}, "lowest_mixture_of_other_formulas": [{"formula": "NH4Cl", "space_group": "P-43m", "share_of_atoms": 0.324, "formation_energy_eV_per_atom": -0.706, "structure_is_from": "the Materials Project"}, {"formula": "CH4", "space_group": "I-43m", "share_of_atoms": 0.27, "formation_energy_eV_per_atom": -0.258, "structure_is_from": "the Materials Project"}, {"formula": "NH3·H2O", "space_group": "Pbca", "share_of_atoms": 0.189, "formation_energy_eV_per_atom": -0.675}, {"formula": "C", "share_of_atoms": 0.189}, {"formula": "Pt", "share_of_atoms": 0.027}], "energy_above_that_mixture_meV_per_atom": 121}, "measured": ["The calculation began from the structure of COD 7010847 (Cham et al., Journal of the Chemical Society, Dalton Transactions, 2001, doi:10.1039/b104502b)."], "notes_on_the_results": {"notes": ["Its volume ends 7% smaller than in the measured structure from which it began. The calculation leaves out thermal and zero-point expansion.", "The strongest bonds, judged by their lengths, form separate PtC₆N₂H₁₄Cl₂ and C₃H₇ON groups, and the shortest contact between those is H–O at 1.84 Å. Between atoms other than H it is N–O at 2.84 Å.", "No moments survive from a start with parallel spins.", "The band gap is indirect, from the zone-boundary point k = (0, 0.5, 0) to the zone-boundary point k = (0.5, 0, 0.5). The least direct gap lies at the zone-boundary point k = (0.5, 0, 0.5). Here k is in the reciprocal axes of the conventional cell."]}, "run_times": {"relaxation_and_ground_state": ["The learned potential PET-MAD, first guess at the structure, which DFT may not use (74 atoms): 1.9 min on 4 vCPUs (AMD EPYC).", "r²SCAN+rVV10 single point, 3 runs (74 atoms): from 9 s (12 k-points) to 19 s (18 k-points, spin-polarised) on 16 vCPUs (AMD EPYC), summing to 42 s.", "r²SCAN+rVV10 relaxation, 5 runs (74 atoms): from 22 s (12 k-points, 14 steps) to 43 s (18 k-points, 14 steps) on 16 vCPUs (AMD EPYC), summing to 2.5 min.", "r²SCAN+rVV10 single point with band energies, 2 runs (74 atoms, 18 k-points): 16 s (bands at 29 k-points) and 29 s (bands at 95 k-points) on 16 vCPUs (AMD EPYC).", "r²SCAN+rVV10+SOC single point with band energies, 2 runs (74 atoms, 12 k-points): 26 s (with a search for the band edges over many further k-points) and 27 s (bands at 12 k-points) on 16 vCPUs (AMD EPYC).", "Together these used 86 vCPU-minutes."]}}